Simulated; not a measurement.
{"formula": "K3Na2TlCl6", "space_group": "C2/m", "property": "band gap", "method": {"name": "HSE06, without phonons or spin–orbit coupling, but for the values that name the coupling", "program": "dft", "known_error": "In our tests on ten halides of Tl or Pb, HSE06 without spin–orbit coupling missed the measured gap by 0.3 eV on average, either way."}, "notes": ["The change that spin–orbit coupling makes to the gap is from HSE06 made self-consistent with it.", "In our tests on five halides of Tl or Pb, HSE06's gap with the coupling was 0.4 to 1.0 eV narrower than the measured one.", "Coordinates of k are in the reciprocal axes of the conventional cell."], "values": {"band_gap_eV": 4.99, "gap_type": "indirect, but nearly direct", "valence_top_at": "zone-boundary point k = (0, 0, 0.5)", "conduction_bottom_at": "zone-boundary point k = (1, 0, −0.5)", "least_direct_gap_eV": 5.0, "least_direct_gap_at": "zone-boundary point k = (1, 0, −0.5)", "band_gap_with_spin_orbit_eV": 4.75, "least_direct_gap_with_spin_orbit_eV": 4.76}, "structure": {"cell": {"a": 18.53, "b": 4.27, "c": 8.62, "beta": 102.38}, "sites": [["K", "2a", 0, 0, 0], ["K", "4i", 0.3384, 0, 0.6649], ["Na", "4i", 0.328, 0, 0.1565], ["Tl", "2c", 0, 0, 0.5], ["Cl", "4i", 0.1716, 0, 0.6098], ["Cl", "4i", 0.1721, 0, 0.0729], ["Cl", "4i", 0.4873, 0, 0.2352]], "relaxed_in": "r²SCAN+rVV10", "starting_structure": "a calculated one from the Alexandria database"}, "ground_state": {"method": "r²SCAN+rVV10", "program": "dft", "energy_above_hull_meV_per_atom": 34, "band_gap_eV": 4.37, "band_gap_with_spin_orbit_eV": 4.13, "magnetic_order": "none"}, "run_times": {"this_property": ["HSE06 single point with band energies, 2 runs (12 atoms): 8 s (15 k-points, bands at 2 k-points) and 24 s (25 k-points, bands at 7 k-points) on 16 vCPUs.", "HSE06+SOC single point with band energies (12 atoms, 15 k-points, bands at 2 k-points): 1.8 min on 16 vCPUs (Intel Xeon).", "Together these used 37 vCPU-minutes."]}}